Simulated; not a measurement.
{"fragment": "MoBr2", "formula": "MoBr2", "covered_by": "Br*, 7 in the cell, or 6.2 a nm²", "face": "Mo(110)", "about": "Part of a network of reactions for the thermal atomic layer deposition of Mo on itself. The slab was cut from the crystal at rev-vdW-DF2's lattice (a = 3.149 Å), and is 6.7 Å thick, with its lowest 50% of atoms held. In rev-vdW-DF2's tests of this slab with Cl, CO and an adatom, a finer k-mesh than the energies' moved an energy of adsorption by up to 0.03 eV (1.5%), a wider cell (where the site was the same) by 0.02 eV (0.8%), and more held layers by 0.02 eV (0.9%), where the percentages are of those energies' mean size. ", "method": "Plane-wave PAW DFT in our DFT code. rev-vdW-DF2 made the structures and vibrations, from starts that learned potentials proposed, and r²SCAN+rVV10, optB88-vdW and RPBE are single points on those structures. optB88-vdW is close kin to rev-vdW-DF2, so their agreement shows little. RPBE has no dispersion, so it binds large fragments too weakly, to the slab and to each other. A star marks what is adsorbed. Energies are electronic, with no zero-point energy unless they say so. PET-MAD ran with D3 dispersion. The slab is Mo64, with its lowest 32 atoms held, in a cell of 1.12 nm² by 25 Å, with a dipole correction. Its k-mesh is 2×2 shifted for structures and 3×3 for energies, which are extrapolated from a Gaussian smearing of 0.2 eV. Each energy had a search for lower electronic states. rev-vdW-DF2's also tested for a magnet, and the other methods have spin only where it found one. In a bond or a structure the slab's atoms are marked (s) and the layer's (l), and z is from the slab's highest atom under the layer alone. Atoms count as bonded within 1.22 times the sum of their covalent radii plus 0.1 Å, and hollows of different stacking aren't told apart. Wavenumbers are with the slab held still, so by the reduced mass the stretch of a bond to one of its atoms is too low, by up to about half where that atom is much the lighter. The layer is held still too, so the stretch of a heavy atom's bond to one of its light atoms can be several times too low. The layer's copies are spectators, and whatever the equation names is added to them. Every structure has that same count, which stay whole on the slab but are arranged anew, and its energy is taken against the layer alone, as its own search arranged it, which needn't be the lowest way. What is added can squeeze the spectators into the rest of a small cell, which can cost more than on a wide face at this coverage. Only a metal atom that is added, bare or in a complex, may bond to spectators, and not if one of its ligands is their like. Any other bond to one counts as another species, and so as another step. Whether such a layer would form, or last at a process's temperature, isn't tested here.", "the_layer_alone_in_rev-vdW-DF2": {"copies_by_their_bonds": {"Br to 3 Mo": 6, "Br to 4 Mo": 1}}, "known_errors": ["Against 9 binding energies of H, O and small molecules on Ru, Rh and Ir, derived from measurements, the mean absolute error was 0.33 eV (29% of the mean size) in rev-vdW-DF2, 0.49 (43%) in r²SCAN+rVV10, 0.33 (29%) in optB88-vdW and 0.29 (25%) in RPBE. In rev-vdW-DF2, all of them were too strong. RPBE's error is mostly that of NH₃ and two alkanes, which it binds too weakly or not at all. In rev-vdW-DF2, 7 differences between them of over 0.2 eV (0.61 on average) were 25% off, and 100% had the right sign. So rev-vdW-DF2 missed our pass mark (0.2 eV and 25%, with differences under 50% off and 85% right in sign). Trends between faces are barely tested. No measured case had a halogen, a precursor or a large ligand, or was on Mo or a compound.", "In all 26 whole reactions that were checked against tabulated enthalpies (of metal halides, carbonyls and RuO₄), all four methods put the way from the gaseous precursor to the film too far uphill, by a mean 1.6 to 1.9 eV a molecule (47% to 57% of the mean size). Their spread doesn't show this error, and how it's shared among the steps is unknown.", "That check is of clean faces. Among spectators only two values were checked, water's binding among O on Ru and CO's barrier to burning among O on Rh (with 0.44 of a layer, against the measured 0.5), and the mean absolute error was 0.18 eV (20% of the mean size) in rev-vdW-DF2, 0.33 (37%) in r²SCAN+rVV10, 0.18 (21%) in optB88-vdW and 0.27 (30%) in RPBE. These are too few for a pass.", "A lower arrangement may exist. A fragment that is no step's reactant has seldom had such a start.", "Of 161 random states and tops on covered faces, a search twice as long from another seed found one lower by over 0.1 eV for 29 (18%), by 1.12 eV at most, and only a higher one for 25. It found one for 1 of the 2 that had none.", "In 14 random cases with no spin in the narrower cells, VASP's r²SCAN+rVV10 gave the saddles' heights over their two ends within 0.008 eV of this program's on average (1.0% of their mean size), and 0.04 eV at worst."], "search": "The learned potential PET-MAD relaxed 72 starts, and then 32 changes to the lowest. Some were set aside, as it bonded to a spectator (48 starts). Another learned potential relaxed the lowest again. DFT relaxed 3 of the proposed structures.", "reaction": "Mo(solid) + 2 HBr(g) → MoBr2* + H2(g)", "its_energy_eV": {"covered": {"rev-vdW-DF2": -1.32, "r²SCAN+rVV10": -1.46, "optB88-vdW": -1.47, "RPBE": -0.22, "range": "1.25 eV, 112% of their mean size (0.15 eV without RPBE)", "signs": "agree"}, "clean": {"rev-vdW-DF2": -3.22, "r²SCAN+rVV10": -3.44, "optB88-vdW": -3.41, "RPBE": -2.48}}, "rise_from_the_clean_face_eV": {"rev-vdW-DF2": 1.9, "r²SCAN+rVV10": 1.99, "optB88-vdW": 1.94, "RPBE": 2.25, "range": "0.35 eV, 17% of their mean size (0.09 eV without RPBE)", "signs": "agree"}, "in_rev-vdW-DF2": {"bonded": "Mo to 4 Mo; Br to 1 Mo", "bonded_on_the_clean_face": "Mo to 4 Mo; Br to 1 Mo (×2)", "bonds_to_the_slab_Å": {"Mo1–Mo(s)": [2.49, 2.49, 2.86, 2.92], "Br2–Mo(s)": [2.66]}, "own_bonds_Å": {"Mo1–Br2": 2.5, "Mo1–Br3": 2.51}, "bader_charge_e": -0.35, "bader_charges_e": {"Mo1": 0.61, "Br2": -0.44, "Br3": -0.52}, "work_function_eV": {"the_layer_alone": 4.38, "with_it": 4.97}, "wavenumbers_cm-1": "33 56 67 73 121 128 134 231 250", "to_the_nearest_spectators_Å": ["Br2–Br(l) 3.25", "Mo1–Br(l) 3.38", "Mo1–Br(l) 3.39"], "structure_Å": "Mo1 0.00 0.00 1.82; Br2 -1.93 1.37 2.62; Br3 0.76 -0.53 4.15; Mo(s) -0.93 -1.34 -0.07; Mo(s) -1.78 1.26 -0.04; Mo(s) 1.75 -1.23 -0.16; Mo(s) 0.96 1.33 -0.07; Br(l) -4.53 3.20 1.98; Br(l) -1.10 -3.19 2.01; Br(l) 2.65 2.10 2.01"}, "run_times": ["a search for a fragment's layers with the learned potential PET-MAD (78 atoms): 1,186 s on 16 vCPUs (AMD EPYC).", "anneals by molecular dynamics, and relaxations with a learned potential, and not DFT (71 atoms): 87 s on one shared H100.", "relaxations with a learned potential, and not DFT, 2 runs (71 to 74 atoms): 1 s each on one shared H100.", "rev-vdW-DF2 relaxation of a slab in our DFT code, 8 runs (71 to 74 atoms): 37 to 139 s each on 16 vCPUs (AMD EPYC).", "rev-vdW-DF2 single point on a slab in our DFT code, with a search for lower electronic states, 4 runs (71 to 74 atoms): 45 to 347 s each on 16 vCPUs (AMD EPYC).", "a search for a fragment's poses with the learned potential PET-MAD (67 atoms): 260 s on 16 vCPUs (AMD EPYC).", "a search for a fragment's poses among spectators with the learned potential PET-MAD (74 atoms): 336 s on 16 vCPUs (AMD EPYC).", "r²SCAN+rVV10 single point on a slab in our DFT code, with a search for lower electronic states, 2 runs (71 to 74 atoms): 154 to 171 s each on 16 vCPUs (AMD EPYC).", "optB88-vdW single point on a slab in our DFT code, with a search for lower electronic states, 2 runs (71 to 74 atoms): 87 to 116 s each on 16 vCPUs (AMD EPYC, Intel Xeon).", "RPBE single point on a slab in our DFT code, with a search for lower electronic states, 2 runs (71 to 74 atoms): 45 to 58 s each on 16 vCPUs (AMD EPYC).", "rev-vdW-DF2 force constants of an adsorbate by finite differences in our DFT code (74 atoms): 336 s on 16 vCPUs (Intel Xeon)."]}